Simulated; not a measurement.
{"material": "Hf0.5Zr0.5O2 with Ni on 6.25% of the cation sites and compensating vacancies on 3.12% of the O sites, stress-free", "series": ["Hf0.5Zr0.5O2 with 2 X on cation sites and 2 anion vacancies, in a cell of 32 formula units, stress-free: the element X changes", "Fluorite oxides with 2 Ni on cation sites and 2 anion vacancies, in a cell of 32 formula units, stress-free: the host changes", "Hf0.5Zr0.5O2 with n Ni on cation sites and n anion vacancies, in a cell of 32 formula units, stress-free: the number n changes"], "method": "Plane-wave PAW DFT in our DFT code, with static nuclei, in a neutral periodic cell of 32 formula units, Hf15Zr15Ni2O62. Structures were searched with the learned potential PET-MAD, which also proposed the steps, and relaxed on r²SCAN+rVV10's forces at the k-point (¼, ¼, ¼). Values in r²SCAN, PBEsol and LDA are each relaxed again in that functional, on its own lattice, and HSE06's are single points on the r²SCAN+rVV10 structures. Energies, gaps and charges are taken on four k-points that include Γ, after a search for lower electronic states, which also tries spin in the main method, and in the others if the gap is narrow. A gap is between the last filled and the first empty level there, a defect's included. The smooth cutoff is centred at 570 eV, or 510 eV in HSE06. The cell's edges are free and its angles held. The polar phase's long axis is a, its polar and spacer layers alternate along b, and its polar axis is c. Space groups are those of the pure oxides. The starting state was tested for a plateau by relaxing its atoms further, towards 0.001 eV/Å, and then its cell if they moved, and any fall of over 0.5 meV per formula unit was kept. The reversed states and any minimum on a route weren't tested so. The cations are in one fixed quasi-random arrangement. The moments of Ni start high and parallel, and there is no Hubbard U. The search for lower states seldom changes that order, though opposed moments can lie lower, and by unlike amounts in different structures. Coordinations are Hoppe's effective ones, with their weighted bond lengths. The dopants' and vacancies' sites aren't searched again in the reversed state, so it can differ in energy. Uniform reversal is a climbing elastic band on which the rows of anions along c are held in step, as is the ions' net shift along a and b. The atoms are otherwise free. A barrier is its top over the starting state. That top wasn't tested for a second unstable direction, so a lower way may lie beside it. The polarisation is half the charge that a reversal moves along c, by Berry phases. Those phases, and the images' and the reversed state's energies, are at (¼, ¼, ¼). The steepest slope is the field along c at which the band's own path would run downhill throughout. Nothing is relaxed in a field, so it only estimates the intrinsic coercive field. Real films switch by nuclei and moving walls, at lower fields. The free path holds no atoms, and its barrier depends on the cell's size. It was searched with PET-MAD, on which its way between the saddles rests. The other methods have only the saddle that is highest in the main one.", "known_errors": ["The checks against measurements give mean differences, for r²SCAN+rVV10 unless another method is named. Our marks were set beforehand. A value's is in brackets, and changes between compositions or stresses have to be within 50% of their size, with 80% going the right way.", "The polarisation by the tetragonal route, against spontaneous ones inferred from Y-doped HfO2 films: 12% off on 3 values (mark 20%). This met our marks.", "That polarisation, against √3 times the remanent one of (111) HfO2 films with Ce, Y or Zr: 2.1 times as large on 5 values (mark 20%); the changes are 46% off; 2 of 2 go the right way. This missed our marks. A remanent value counts only the part of a film that is polar and switches.", "The steepest slope of a uniform reversal's energy against its polarisation, on the route where it's least, against the coercive fields along c of (111) HfO2 films with Ce, Y or Zr: 7.7 times as large on 5 values (mark 50%). This missed our marks. Films switch by nuclei and moving walls.", "Barriers have no measured values. Other dopants weren't checked, nor the effects of vacancies or strain.", "VASP's r²SCAN+rVV10 differs by 4% on 22 barriers (of 74 meV per formula unit on average).", "In undoped crystals, on 24 barriers (of 106 meV per formula unit on average), the differences from the RPA are 5% for r²SCAN+rVV10, 7% for r²SCAN, 5% for PBEsol, 9% for LDA and 12% for HSE06.", "The free path is searched twice, the second time harder, and the lower sound one is kept. ", "Our DFT code warns that the Berry phases' mesh is coarse, but 2×2×4 k-points changed 15 polarisations by 0.3% at most.", "Another quasi-random arrangement of the dopants changed 48 uniform barriers by 11% on average, and 37 meV per formula unit at most."], "doubts": ["Some of these results are doubtful; see the notes after them."], "starting_state": {"r²SCAN+rVV10": {"a_b_c_A": [5.226, 5.039, 5.076], "volume_per_cation_site_A3": 33.41, "by_element": {"Ni": {"coordination": 4.9, "bond_A": 2.045, "bader_charge_e": 1.3}, "Hf": {"coordination": 6.6, "bond_A": 2.123, "bader_charge_e": 2.72}, "Zr": {"coordination": 6.6, "bond_A": 2.14, "bader_charge_e": 2.69}, "O": {"coordination": 3.4, "bond_A": 2.126, "bader_charge_e": -1.35}}, "mean_anion_shifts_from_fluorite_A": {"tetragonal_along_a": 0.318, "polar_along_c": 0.242, "antipolar_along_c": 0.255}, "moment_muB": 4.0}, "gap_eV": {"r²SCAN+rVV10": 2.46, "HSE06": 4.52}}, "uniform_reversal": {"by the tetragonal structure": {"motion": "The threefold oxygens go back through their fluorite sites, and the same layers end polar.", "barrier_meV_per_formula_unit": {"r²SCAN+rVV10": 47.3, "PBEsol": 48.1, "LDA": 44.2, "HSE06": 42.2}, "polarisation_uC_per_cm2": {"r²SCAN+rVV10": 45.2, "r²SCAN": 43.7, "PBEsol": 45.9}, "no_polarisation": {"LDA": "The gap falls under 0.15 eV on this route."}, "steepest_slope_as_a_field_there_and_back_MV_per_cm": {"r²SCAN+rVV10": [11.4, 16.7], "PBEsol": [11.6, 14.5]}, "reversed_state's_energy_meV_per_formula_unit": {"r²SCAN+rVV10": 10.9, "r²SCAN": 9.5, "PBEsol": 9.4, "LDA": 11.4}, "no_field": "In r²SCAN the band takes another way, or is too irregular for one.", "r²SCAN+rVV10": {"tetragonal_minimum": "a distorted one, in which only 58% of the Hf and Zr that could have eight bonds keep them", "anions'_mean_travel_against_the_cations_A": 0.494, "effective_charge_of_an_anion_over_that_travel_e": -1.97, "images": {"charge_switched_uC_per_cm2": [0.0, 6.5, 14.3, 30.3, 37.2, 44.8, 48.3, 52.4, 57.8, 63.6, 73.6, 77.2, 82.0, 86.8, 90.5], "energy_meV_per_formula_unit": [0.0, 8.2, 26.3, 36.1, 31.9, 22.2, 15.5, 19.9, 29.5, 37.6, 43.5, 47.3, 35.8, 23.7, 14.0, 10.9], "largest_force_left_eV_per_A": 0.07}}, "top": {"r²SCAN+rVV10": {"a_b_c_A": [5.206, 5.067, 5.075], "volume_per_cation_site_A3": 33.47, "by_element": {"Ni": {"coordination": 4.7, "bond_A": 2.084, "bader_charge_e": 1.31}, "Hf": {"coordination": 6.4, "bond_A": 2.117, "bader_charge_e": 2.73}, "Zr": {"coordination": 6.5, "bond_A": 2.138, "bader_charge_e": 2.69}, "O": {"coordination": 3.3, "bond_A": 2.126, "bader_charge_e": -1.35}}, "mean_anion_shifts_from_fluorite_A": {"tetragonal_along_a": 0.284, "polar_along_c": -0.152, "antipolar_along_c": -0.129}, "moment_muB": 4.0}, "gap_eV": {"r²SCAN+rVV10": 2.5, "HSE06": 4.77}}}, "with the layers changing roles": {"motion": "The spacer layers turn polar as the polar ones turn into spacers. Halfway is the Pbcn structure, or the tetragonal one where the antipolar shift vanishes.", "barrier_meV_per_formula_unit": {"r²SCAN+rVV10": 54.3, "r²SCAN": 52.6, "PBEsol": 51.2, "HSE06": 52.6}, "polarisation_uC_per_cm2": {"r²SCAN+rVV10": 44.9, "r²SCAN": 42.9, "PBEsol": 45.0, "LDA": 46.7}, "steepest_slope_as_a_field_there_and_back_MV_per_cm": {"r²SCAN+rVV10": [9.8, 6.5], "r²SCAN": [10.6, 6.7], "PBEsol": [10.3, 6.7], "LDA": [9.4, 5.3]}, "reversed_state's_energy_meV_per_formula_unit": {"r²SCAN+rVV10": 37.7, "r²SCAN": 35.4, "PBEsol": 36.4, "LDA": 41.3}, "antipolar_shift_near_halfway_A": {"r²SCAN+rVV10": 0.04, "r²SCAN": 0.02, "PBEsol": 0.03, "LDA": 0.04}, "r²SCAN+rVV10": {"anions'_mean_travel_against_the_cations_A": 0.49, "effective_charge_of_an_anion_over_that_travel_e": -1.97, "images": {"charge_switched_uC_per_cm2": [0.0, 0.2, 1.0, 6.6, 13.5, 31.8, 42.7, 40.9, 55.0, 69.5, 82.5, 89.7], "energy_meV_per_formula_unit": [0.0, 0.3, 0.4, 6.7, 20.4, 36.9, 39.3, 37.5, 37.5, 41.4, 54.4, 45.6, 37.7], "largest_force_left_eV_per_A": 0.07}}, "top": {"r²SCAN+rVV10": {"a_b_c_A": [5.206, 5.07, 5.069], "volume_per_cation_site_A3": 33.45, "by_element": {"Ni": {"coordination": 4.3, "bond_A": 2.03, "bader_charge_e": 1.3}, "Hf": {"coordination": 6.3, "bond_A": 2.112, "bader_charge_e": 2.73}, "Zr": {"coordination": 6.4, "bond_A": 2.137, "bader_charge_e": 2.69}, "O": {"coordination": 3.2, "bond_A": 2.123, "bader_charge_e": -1.35}}, "mean_anion_shifts_from_fluorite_A": {"tetragonal_along_a": 0.284, "polar_along_c": -0.13, "antipolar_along_c": 0.123}, "moment_muB": 4.0}, "gap_eV": {"r²SCAN+rVV10": 2.26, "HSE06": 4.41}}}, "across the cation planes": {"motion": "The threefold oxygens go on through a plane of cations, by the Pbcm structure. That moves charge the opposite way to the other two routes.", "barrier_meV_per_formula_unit": {"r²SCAN+rVV10": 167.0, "r²SCAN": 174.2, "PBEsol": 161.9, "LDA": 163.0, "HSE06": 186.9}, "polarisation_uC_per_cm2": {"r²SCAN+rVV10": 70.0, "r²SCAN": 70.7, "PBEsol": 69.7}, "no_polarisation": {"LDA": "The gap falls under 0.15 eV on this route."}, "steepest_slope_as_a_field_there_and_back_MV_per_cm": {"r²SCAN+rVV10": [25.3, 14.6], "r²SCAN": [26.1, 16.2], "PBEsol": [26.3, 16.9]}, "reversed_state's_energy_meV_per_formula_unit": {"r²SCAN+rVV10": 26.4, "r²SCAN": 26.1, "PBEsol": 25.1, "LDA": 25.7}, "r²SCAN+rVV10": {"anions'_mean_travel_against_the_cations_A": 0.757, "effective_charge_of_an_anion_over_that_travel_e": -1.99, "images": {"charge_switched_uC_per_cm2": [0.0, 7.5, 17.2, 28.8, 43.4, 60.7, 82.2, 103.1, 121.0, 132.9, 139.9], "energy_meV_per_formula_unit": [0.0, 11.8, 60.4, 111.3, 152.8, 167.0, 151.0, 112.1, 62.0, 36.4, 26.4], "largest_force_left_eV_per_A": 0.06}}, "top": {"r²SCAN+rVV10": {"a_b_c_A": [5.257, 4.985, 5.028], "volume_per_cation_site_A3": 32.94, "by_element": {"Ni": {"coordination": 5.0, "bond_A": 2.042, "bader_charge_e": 1.3}, "Hf": {"coordination": 6.2, "bond_A": 2.118, "bader_charge_e": 2.71}, "Zr": {"coordination": 6.0, "bond_A": 2.117, "bader_charge_e": 2.67}, "O": {"coordination": 3.1, "bond_A": 2.105, "bader_charge_e": -1.34}}, "mean_anion_shifts_from_fluorite_A": {"tetragonal_along_a": 0.325, "polar_along_c": 0.557, "antipolar_along_c": 0.571}, "moment_muB": 4.0}, "gap_eV": {"r²SCAN+rVV10": 2.1, "HSE06": 4.13}}}}, "easiest_uniform_route": {"r²SCAN+rVV10": "by the tetragonal structure", "PBEsol": "by the tetragonal structure", "LDA": "by the tetragonal structure", "HSE06": "by the tetragonal structure"}, "lowest_free_path_found": {"search": "PET-MAD relaxed 14 paths, towards 3 reversed states. The one that was kept, by its r²SCAN+rVV10 top, began as the route by the tetragonal structure, taken as a moving front. It has 2 high summits in PET-MAD, of which r²SCAN+rVV10 refined 1.", "barrier_meV_per_formula_unit": {"r²SCAN+rVV10": 33.0, "r²SCAN": 30.0, "PBEsol": 22.1, "HSE06": 26.8}, "r²SCAN+rVV10": {"barrier_eV_per_cell": 1.06, "barrier_over_the_lowest_uniform_one": 0.7, "rows_of_oxygen_at_the_top": {"under a fifth of the way": 0, "on their way": 4, "over four fifths of the way": 4}}, "top": {"r²SCAN+rVV10": {"a_b_c_A": [5.21, 5.075, 5.08], "volume_per_cation_site_A3": 33.58, "by_element": {"Ni": {"coordination": 4.4, "bond_A": 2.001, "bader_charge_e": 1.29}, "Hf": {"coordination": 6.3, "bond_A": 2.116, "bader_charge_e": 2.73}, "Zr": {"coordination": 6.4, "bond_A": 2.14, "bader_charge_e": 2.69}, "O": {"coordination": 3.3, "bond_A": 2.122, "bader_charge_e": -1.35}}, "mean_anion_shifts_from_fluorite_A": {"tetragonal_along_a": 0.281, "polar_along_c": -0.105, "antipolar_along_c": -0.112}, "moment_muB": 4.0}, "gap_eV": {"r²SCAN+rVV10": 1.91, "HSE06": 4.31}}}, "changes": {"from": "Hf0.5Zr0.5O2, stress-free", "the barrier to uniform reversal by the tetragonal structure, in meV per formula unit": {"r²SCAN+rVV10": -14.9, "PBEsol": -11.1, "LDA": -12.7, "HSE06": -17.2, "methods_agree_on_the_sign": "yes among these, but there is no value in r²SCAN"}, "the barrier to uniform reversal with the layers changing roles, in meV per formula unit": "Not compared, as the two cases' bands pass by different structures halfway.", "the barrier to uniform reversal across the cation planes, in meV per formula unit": {"r²SCAN+rVV10": 18.8, "r²SCAN": 12.4, "PBEsol": 9.5, "LDA": 14.7, "HSE06": 5.4, "methods_agree_on_the_sign": "yes"}, "the barrier on the lowest free path found, in meV per formula unit": {"methods_agree_on_the_sign": "yes among these, but there is no value in LDA", "note": "The two paths lead to different reversed states, by different routes, which the methods can rank differently."}, "the polarisation that reverses by the tetragonal structure, in μC/cm²": {"r²SCAN+rVV10": -8.6, "r²SCAN": -8.3, "PBEsol": -8.6, "methods_agree_on_the_sign": "yes among these, but there is no value in LDA"}, "the polarisation that reverses across the cation planes, in μC/cm²": {"r²SCAN+rVV10": 2.7, "r²SCAN": 2.2, "PBEsol": 2.7, "methods_agree_on_the_sign": "yes among these, but there is no value in LDA"}}, "r²SCAN+rVV10_structure_at_the_top_by_the_tetragonal_structure": {"cell_A": [[10.413, 0.0, 0.0], [0.0, 10.135, 0.0], [0.0, 0.0, 10.149]], "fractional_positions": {"Ni": "0.9793 0.0376 0.0231; 0.2454 0.5095 0.2786", "Hf": "0.9945 0.0110 0.5287; 0.0144 0.2433 0.7782; 0.0024 0.4902 0.5141; 0.9934 0.7415 0.2853; 0.2477 0.2541 0.5200; 0.2453 0.7499 0.5069; 0.5101 0.2406 0.2806; 0.5098 0.2533 0.7736; 0.4796 0.5074 0.0415; 0.4852 0.4994 0.5249; 0.5090 0.7327 0.2863; 0.7442 0.0103 0.7681; 0.7354 0.2421 0.0248; 0.7423 0.2466 0.5231; 0.7355 0.7418 0.0357", "Zr": "0.0109 0.2437 0.2727; 0.9867 0.5162 0.0279; 0.0244 0.7332 0.7569; 0.2582 0.0094 0.2747; 0.2569 0.0078 0.7792; 0.2411 0.2496 0.0326; 0.2646 0.5011 0.7790; 0.2469 0.7457 0.0141; 0.4864 0.0045 0.0257; 0.4864 0.0027 0.5284; 0.5220 0.7380 0.7808; 0.7614 0.0016 0.2713; 0.7563 0.5008 0.2762; 0.7703 0.5031 0.7753; 0.7531 0.7498 0.5309", "O": "0.1369 0.1182 0.1495; 0.1087 0.1146 0.3972; 0.1434 0.1173 0.6445; 0.1034 0.1131 0.8971; 0.0784 0.3718 0.1268; 0.1562 0.3691 0.3872; 0.0910 0.3607 0.6325; 0.1740 0.3492 0.8728; 0.1073 0.6755 0.1303; 0.1043 0.6202 0.3943; 0.1570 0.6205 0.6428; 0.1177 0.6042 0.8902; 0.1553 0.8564 0.3491; 0.0901 0.8564 0.6080; 0.1438 0.8601 0.8737; 0.3907 0.1375 0.1543; 0.3570 0.1267 0.4050; 0.3945 0.1339 0.6551; 0.3540 0.1368 0.9037; 0.3267 0.4048 0.1275; 0.4146 0.3667 0.3942; 0.3406 0.3880 0.6318; 0.4249 0.3982 0.8764; 0.3804 0.6532 0.1511; 0.3611 0.6226 0.4022; 0.4047 0.6349 0.6542; 0.3667 0.6339 0.9020; 0.3081 0.9121 0.1010; 0.4075 0.8837 0.3682; 0.3304 0.8961 0.6126; 0.4145 0.8905 0.8641; 0.6398 0.1053 0.1441; 0.6076 0.1057 0.3961; 0.6399 0.1207 0.6439; 0.5990 0.1156 0.8951; 0.5757 0.3473 0.1166; 0.6676 0.3464 0.3638; 0.5904 0.3611 0.6200; 0.6793 0.3467 0.8584; 0.6271 0.6096 0.1593; 0.6120 0.6074 0.4113; 0.6578 0.6272 0.6606; 0.6167 0.6113 0.9119; 0.5780 0.8512 0.1237; 0.6663 0.8492 0.3700; 0.5972 0.8680 0.6314; 0.6796 0.8619 0.8828; 0.8827 0.1545 0.1421; 0.8588 0.1340 0.3926; 0.8900 0.1392 0.6421; 0.8528 0.1215 0.8905; 0.8190 0.4079 0.1027; 0.9121 0.3931 0.3629; 0.8368 0.3952 0.6114; 0.9274 0.4019 0.8658; 0.8738 0.6371 0.1544; 0.8577 0.6341 0.3978; 0.9062 0.6256 0.6392; 0.8680 0.6589 0.8955; 0.8586 0.8919 0.1204; 0.9053 0.8883 0.3931; 0.8549 0.8818 0.6609"}}, "notes_on_the_results": {"doubts": ["In r²SCAN, the top of the route by the tetragonal structure didn't settle, so it has no value there.", "In LDA no saddle was found near the free path's top, so it has no value there.", "The search for electronic states lowered the free path's top by 0.17 eV a cell in PBEsol. The lower energy is used, but the atoms weren't relaxed again in that state.", "In the free path's top our DFT code warned of lost_moment.", "The cell's net moment differs between the free path's top and the polar phase, at 2 against 4 μB in PBEsol, so the energy between them includes a change of spins."]}, "run_times": ["tighter r²SCAN+rVV10 relaxations of the phases in our DFT code, 12 runs (94 atoms): 101 to 636 s each on 8 vCPUs (AMD EPYC, Intel Xeon).", "one route's r²SCAN+rVV10 relaxations and elastic bands in our DFT code, with starts and steps from PET-MAD, 4 runs (94 atoms): 3,746 to 21,343 s each on 8 vCPUs (AMD EPYC, Intel Xeon).", "a search for paths with PET-MAD, and its r²SCAN+rVV10 saddles in our DFT code, 2 runs (94 atoms): 1,779 to 2,424 s each on 16 vCPUs (Intel Xeon).", "r²SCAN+rVV10 single points in our DFT code, with a search for lower electronic states and Bader charges (94 atoms): 2,527 s on 8 vCPUs (Intel Xeon).", "the phases, bands and saddle relaxed again in r²SCAN, in our DFT code, with steps from PET-MAD (94 atoms): 16,532 s on 8 vCPUs (Intel Xeon).", "tighter r²SCAN relaxations of the phases in our DFT code (94 atoms): 547 s on 8 vCPUs (AMD EPYC).", "r²SCAN single points in our DFT code, with a search for lower electronic states (94 atoms): 7,842 s on 8 vCPUs (Intel Xeon).", "the phases, bands and saddle relaxed again in PBEsol, in our DFT code, with steps from PET-MAD (94 atoms): 6,982 s on 8 vCPUs (Intel Xeon).", "tighter PBEsol relaxations of the phases in our DFT code (94 atoms): 307 s on 8 vCPUs (Intel Xeon).", "PBEsol single points in our DFT code, with a search for lower electronic states (94 atoms): 1,242 s on 8 vCPUs (Intel Xeon).", "the phases, bands and saddle relaxed again in LDA, in our DFT code, with steps from PET-MAD (94 atoms): 9,686 s on 8 vCPUs (Intel Xeon).", "tighter LDA relaxations of the phases in our DFT code (94 atoms): 286 s on 8 vCPUs (Intel Xeon).", "LDA single points in our DFT code, with a search for lower electronic states (94 atoms): 911 s on 8 vCPUs (AMD EPYC).", "HSE06 single points in our DFT code, with a search for lower electronic states (94 atoms): 11,756 s on 16 vCPUs (Intel Xeon).", "r²SCAN+rVV10 single points in our DFT code, with a search for lower electronic states and Berry phases (94 atoms): 6,126 s on 8 vCPUs (Intel Xeon).", "r²SCAN single points in our DFT code, with a search for lower electronic states and Berry phases (94 atoms): 10,081 s on 8 vCPUs (Intel Xeon).", "PBEsol single points in our DFT code, with a search for lower electronic states and Berry phases (94 atoms): 7,883 s on 8 vCPUs (Intel Xeon).", "LDA single points in our DFT code, with a search for lower electronic states and Berry phases (94 atoms): 6,950 s on 8 vCPUs (Intel Xeon).", "r²SCAN+rVV10 single points in our DFT code, with a search for lower electronic states, 2 runs (94 atoms): 282 to 630 s each on 16 vCPUs (AMD EPYC 9755, AMD EPYC 9R45)."]}